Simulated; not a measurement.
{"formula": "InAl3As4", "space_group": "P-43m", "property": "a dopant's or impurity's charge states, levels and formation energy", "of": {"defect": "Nb on In's site"}, "series": ["Guests on In's site in InAl3As4 (P-43m)", "Nb on In's site in different crystals"], "results": {"r²SCAN": {"method": {"name": "r²SCAN supercell at one k-point, searched from several starting structures in PBEsol, corrected for its size, and set against HSE06's band edges, with the energies of the states that are stable or nearly so from a larger supercell of 96 atoms", "program": "VASP 6.6.1 for the supercells and the alignment of the band edges, and our DFT code for the host's permittivities, gap in HSE06 and competing phases, with our own scripts for the search, the relaxations and the size correction", "known_error": "As it's run here, against 33 measured levels of 4d and 5d metals on a site (21 in Si or Ge), this method was 0.18 eV off on average, or 14% of the gap (35% at worst), and mostly too high, where guessing mid-gap is 26% off. Any that it didn't find in the gap (5) count as at its edge. That passed our mark. The tests of the method as it's run here weren't blind: the calculation, and our rules for which values count, were refined after results on those cases had been seen, though nothing was fitted to them. Formation energies were checked only for 8 interstitial 3d metals in Si, and were 0.43 eV (16%) from measured ones on average, and mostly too low.", "formation_energies": "They are VASP's, all lowered by 0.01 eV, which is our DFT code's difference from it on single points at a charge of 0, each with its own elements. That is because VASP's PAW files here are lighter."}, "values": {"host_band_gap_in_HSE06_eV": 2.15, "stable_charges": [2, 1, 0], "transition_levels": [{"charges": "+2/+1", "above_valence_band_eV": 0.26, "below_conduction_band_eV": 1.89}, {"charges": "+1/0", "above_valence_band_eV": 0.7, "below_conduction_band_eV": 1.45}], "formation_energy_with_fermi_level_at_valence_band_top_eV": {"+2": 1.46, "+1": 1.72, "0": 2.42, "-1": 4.58, "-2": 7.22}, "formation_energy_with_fermi_level_in_mid_gap_eV": 2.42, "growth_for_these_energies": {"favours_the_defect": "most", "chemical_potentials_from_elements_at_0_K_eV": {"Nb": -0.8, "In": 0.0}, "in_equilibrium_with": ["the phases into which the crystal would decompose, in its place", "solid InAs from the Materials Project", "solid NbAs from the Materials Project"]}, "unpaired_electrons": {"+2": 0, "+1": 1, "0": 2}, "capture_of_a_carrier": {"charge_before": 1, "captures": "electron", "zero_phonon_line_eV": 1.45, "relaxation_energy_eV": 0.12, "mean_phonon_energy_meV": 37, "huang_rhys_factor": 3.3, "classical_barrier_to_nonradiative_capture_eV": 3.54, "emission_peak_if_radiative_eV": 1.32, "emission_width_at_300_K_eV": 0.2}}, "bader_charges": {"method": "Bader's partition of r²SCAN's density in our DFT code, on VASP's structures and spins, in units of e. They are usually much smaller than formal charges.", "by_the_cell's_charge": {"+2": {"guest": 1.49, "atom_that_it_replaces": 0.83, "nearest_neighbours": [{"element": "As", "count": 4, "mean_charge": -1.63, "in_the_perfect_crystal": -1.78}]}, "+1": {"guest": 1.39, "atom_that_it_replaces": 0.83, "nearest_neighbours": [{"element": "As", "count": 4, "mean_charge": -1.75, "in_the_perfect_crystal": -1.78}]}, "0": {"guest": 1.23, "atom_that_it_replaces": 0.83, "nearest_neighbours": [{"element": "As", "count": 4, "mean_charge": -1.86, "in_the_perfect_crystal": -1.78}]}}}, "second_code": {"method": "Our DFT code repeated the stable states in r²SCAN as single points on VASP's structures and spins, with its own PAW files and its own energies of the elements. It then searched each for a lower electronic state, with the spin free and the atoms held. The structures, the band edges, any change in a larger supercell and any hydrogen-like estimate are taken from the first calculation, so those aren't checked.", "levels_above_valence_band": {"(+2/+1)": {"VASP_eV": 0.26, "dft_eV": 0.26, "difference_as_percent_of_the_gap": 0.0}, "(+1/0)": {"VASP_eV": 0.7, "dft_eV": 0.7, "difference_as_percent_of_the_gap": -0.1}}, "formation_energy_from_the_elements_in_mid_gap": {"VASP_eV": 1.63, "dft_eV": 1.62, "difference_as_percent": -0.6}, "search_by_charge": {"+2": "It found no state more than 0.05 eV lower.", "+1": "It found no state more than 0.05 eV lower.", "0": "It found no state more than 0.05 eV lower."}}, "g0w0": {"method": "Our DFT code ran G₀W₀ from r²SCAN, without spin–orbit coupling, on the host's own cell, with a k-mesh of 3×3×3, and on the defect's closed shells, with the supercell's 48 sites and one k-point. A closed shell's quasiparticle gives the level with the atoms held, and our own code corrects that for the cell's size, taking its charge as a point. VASP's energy of the relaxation that follows is added where an electron leaves, and subtracted where one arrives. A level that takes several electrons at once is the mean of its steps. These levels weren't converged in the cell's size or checked against measurements, and a d or f level can depend strongly on the functional from which G₀W₀ starts.", "host's_gap_eV": 2.34, "levels": {"(+2/+1)": {"r²SCAN's_level_as_percent_of_HSE06's_gap": 12, "G₀W₀'s_level_above_its_valence_band_eV": 0.4, "as_percent_of_its_gap": 17, "steps": [{"from_charge": 2, "to_charge": 1, "G₀W₀'s_level_with_the_atoms_held_eV": 0.5, "r²SCAN's_relaxation_energy_eV": 0.12, "change_in_a_larger_supercell_eV": 0.02}]}}}}, "HSE06": {"method": {"name": "HSE06 supercell at one k-point, with the atoms relaxed from where r²SCAN left them after a search in PBEsol, and corrected for its size, with r²SCAN's changes of energy in a larger supercell of 96 atoms", "program": "Our DFT code, after the semilocal runs in VASP 6.6.1, with our own scripts for the search, the relaxations and the size correction", "known_error": "As it's run here, against 33 measured levels of 4d and 5d metals on a site (21 in Si or Ge), this method was 0.12 eV off on average, or 10% of the gap (32% at worst), and mostly too high, where guessing mid-gap is 26% off. Any that it didn't find in the gap (6) count as at its edge. That passed our mark. The tests of the method as it's run here weren't blind: the calculation, and our rules for which values count, were refined after results on those cases had been seen, though nothing was fitted to them."}, "values": {"host_band_gap_eV": 2.15, "stable_charges": [2, 1, 0, -1], "transition_levels": [{"charges": "+2/+1", "above_valence_band_eV": 0.09, "below_conduction_band_eV": 2.06}, {"charges": "+1/0", "above_valence_band_eV": 0.61, "below_conduction_band_eV": 1.54}, {"charges": "0/-1", "above_valence_band_eV": 2.09, "below_conduction_band_eV": 0.06}], "capture_of_a_carrier": {"charge_before": 1, "captures": "electron", "zero_phonon_line_eV": 1.54, "relaxation_energy_eV": 0.15, "mean_phonon_energy_meV": 34, "huang_rhys_factor": 4.3, "classical_barrier_to_nonradiative_capture_eV": 3.31, "emission_peak_if_radiative_eV": 1.39, "emission_width_at_300_K_eV": 0.22}}}, "DD-RSH-CAM": {"method": {"name": "DD-RSH-CAM supercell at one k-point, with the atoms relaxed from where r²SCAN left them after a search in PBEsol, and corrected for its size, with r²SCAN's changes of energy in a larger supercell of 96 atoms", "program": "Our DFT code, after the semilocal runs in VASP 6.6.1, with our own scripts for the search, the relaxations and the size correction", "known_error": "As it's run here, against 31 measured levels of 4d and 5d metals on a site (21 in Si or Ge), this method was 0.17 eV off on average, or 13% of the gap (32% at worst), and mostly too high, where guessing mid-gap is 25% off. Any that it didn't find in the gap (6) count as at its edge. That passed our mark. It gave no value for 2 more. The tests of the method as it's run here weren't blind: the calculation, and our rules for which values count, were refined after results on those cases had been seen, though nothing was fitted to them."}, "values": {"host_band_gap_eV": 2.26, "stable_charges": [2, 1, 0, -1], "transition_levels": [{"charges": "+2/+1", "above_valence_band_eV": 0.12, "below_conduction_band_eV": 2.14}, {"charges": "+1/0", "above_valence_band_eV": 0.61, "below_conduction_band_eV": 1.65}, {"charges": "0/-1", "above_valence_band_eV": 2.15, "below_conduction_band_eV": 0.11}]}}}, "formation_energy_from_the_elements_in_mid_gap": {"about": "The guest comes from its element at 0 K, and any atom that it replaces returns to its own, so no compound limits their chemical potentials. The Fermi level is in the middle of HSE06's gap, and each method has its own lowest charge there. The elements have r²SCAN's structures and magnetic orders in each method, but for weak moments and moves worth under 0.05 eV, and any change that r²SCAN found in a larger supercell is added in each. Unless it's noted otherwise, the r²SCAN and rev-vdW-DF2 values are VASP's, shifted by our DFT code's difference from it on single points in r²SCAN. The HSE06 value comes from the same code and supercells as its levels, with no dispersion forces. The rev-vdW-DF2 value comes from single points in VASP on r²SCAN's structures and spins, at each charge within 0.5 eV of the lowest in r²SCAN. HSE06's and rev-vdW-DF2's formation energies haven't been checked against measurements. HSE06's value rests on elemental Nb, and a hybrid is poorly suited to a metal with partly filled d bands.", "r²SCAN": {"program": "VASP, shifted towards our DFT code", "charge": 0, "energy_eV": 1.62}, "HSE06": {"program": "our DFT code", "charge": 0, "energy_eV": 1.52, "by_charge_with_fermi_level_at_valence_band_top_eV": {"+2": 0.82, "+1": 0.91, "0": 1.52, "−1": 3.62}}, "rev-vdW-DF2": {"program": "VASP, shifted towards our DFT code", "charge": 0, "energy_eV": 1.92}, "agreement": {"on_the_sign": "they agree", "spread_eV": 0.4, "spread_as_percent_of_the_mean_size": 24}}, "explaining_quantities": {"about": "These are for the first supercell, and the charges that came out stable, except those whose energy is only an estimate. Each functional relaxes from the last one's structure, and stops once it's predicted to gain under 8 meV more (16 in r²SCAN, after its first step), so distances may be a few hundredths of an Å off its own minimum, or still the last one's. One k-point can split bonds that should be equal, by as much as 6% for a soft centre in a narrow gap, and so a splitting of that size doesn't show a real distortion. A guest's move off its site may be false too. Orbitals are Kohn–Sham ones at the supercell's one k-point, which misses the band edges, and count from that functional's own valence-band top with no correction for the cell's charge, so they aren't transition levels. The nearest atoms needn't all be bonded.", "host_band_edges_on_r²SCAN's_structure_with_the_mean_potentials_aligned": {"r²SCAN": {"valence_band_top_eV": 0.0, "conduction_band_bottom_eV": 1.87}, "HSE06": {"valence_band_top_eV": -0.21, "conduction_band_bottom_eV": 1.94}}, "host_static_permittivity_in_r²SCAN_principal_values": [11.2, 11.2, 11.2], "r²SCAN": {"moments_and_shares": "within VASP's atomic spheres", "nearest_atoms_of_the_replaced_atom_Å": {"As": [2.61, 2.61, 2.61, 2.61]}, "by_charge": {"+2": {"nearest_atoms_Å": {"As": [2.51, 2.51, 2.51, 2.51]}, "guest_off_its_site_Å": 0.02, "largest_move_of_a_host_atom_Å": 0.11, "the_cell's_moment_μB": 0, "highest_filled_orbital": {"eV": -0.56, "percent_on_the_guest": 1}, "lowest_empty_orbital": {"eV": 0.59, "percent_on_the_guest": 76}}, "+1": {"nearest_atoms_Å": {"As": [2.54, 2.54, 2.54, 2.55]}, "guest_off_its_site_Å": 0.01, "largest_move_of_a_host_atom_Å": 0.08, "the_cell's_moment_μB": 1, "moment_on_the_guest_μB": 0.76, "highest_filled_orbital": {"eV": 0.24, "percent_on_the_guest": 73}, "lowest_empty_orbital": {"eV": 0.73, "percent_on_the_guest": 78}}, "0": {"nearest_atoms_Å": {"As": [2.57, 2.57, 2.58, 2.58]}, "guest_off_its_site_Å": 0.01, "largest_move_of_a_host_atom_Å": 0.04, "the_cell's_moment_μB": 2, "moment_on_the_guest_μB": 1.39, "highest_filled_orbital": {"eV": 0.58, "percent_on_the_guest": 78}, "lowest_empty_orbital": {"eV": 1.89, "percent_on_the_guest": 56}}}}, "HSE06": {"moments_and_shares": "Hirshfeld's and Voronoi's, in our DFT code", "nearest_atoms_of_the_replaced_atom_Å": {"As": [2.6, 2.6, 2.6, 2.6]}, "by_charge": {"+2": {"nearest_atoms_Å": {"As": [2.48, 2.48, 2.48, 2.48]}, "guest_off_its_site_Å": 0.03, "largest_move_of_a_host_atom_Å": 0.15, "the_cell's_moment_μB": 0, "highest_filled_orbital": {"eV": -0.6, "percent_on_the_guest": 1}, "lowest_empty_orbital": {"eV": 1.01, "percent_on_the_guest": 56}}, "+1": {"nearest_atoms_Å": {"As": [2.52, 2.52, 2.52, 2.52]}, "guest_off_its_site_Å": 0.02, "largest_move_of_a_host_atom_Å": 0.11, "the_cell's_moment_μB": 1, "moment_on_the_guest_μB": 0.85, "highest_filled_orbital": {"eV": -0.04, "percent_on_the_guest": 48}, "lowest_empty_orbital": {"eV": 1.23, "percent_on_the_guest": 59}}, "0": {"nearest_atoms_Å": {"As": [2.55, 2.55, 2.56, 2.56]}, "guest_off_its_site_Å": 0.01, "largest_move_of_a_host_atom_Å": 0.06, "the_cell's_moment_μB": 2, "moment_on_the_guest_μB": 1.6, "highest_filled_orbital": {"eV": 0.33, "percent_on_the_guest": 56}, "lowest_empty_orbital": {"eV": 2.23, "percent_on_the_guest": 30}}, "-1": {"nearest_atoms_Å": {"As": [2.57, 2.57, 2.57, 2.58]}, "guest_off_its_site_Å": 0.08, "largest_move_of_a_host_atom_Å": 0.08, "the_cell's_moment_μB": 3, "moment_on_the_guest_μB": 2.03, "highest_filled_orbital": {"eV": 1.73, "percent_on_the_guest": 38}, "lowest_empty_orbital": {"eV": 2.46, "percent_on_the_guest": 19}}}}, "DD-RSH-CAM": {"moments_and_shares": "Hirshfeld's and Voronoi's, in our DFT code", "nearest_atoms_of_the_replaced_atom_Å": {"As": [2.61, 2.61, 2.61, 2.61]}, "by_charge": {"+2": {"nearest_atoms_Å": {"As": [2.49, 2.49, 2.49, 2.49]}, "guest_off_its_site_Å": 0.03, "largest_move_of_a_host_atom_Å": 0.14, "the_cell's_moment_μB": 0, "highest_filled_orbital": {"eV": -0.6, "percent_on_the_guest": 1}, "lowest_empty_orbital": {"eV": 1.18, "percent_on_the_guest": 56}}, "+1": {"nearest_atoms_Å": {"As": [2.51, 2.51, 2.51, 2.52]}, "guest_off_its_site_Å": 0.02, "largest_move_of_a_host_atom_Å": 0.12, "the_cell's_moment_μB": 1, "moment_on_the_guest_μB": 0.86, "highest_filled_orbital": {"eV": -0.14, "percent_on_the_guest": 43}, "lowest_empty_orbital": {"eV": 1.37, "percent_on_the_guest": 57}}, "0": {"nearest_atoms_Å": {"As": [2.55, 2.55, 2.55, 2.55]}, "guest_off_its_site_Å": 0.01, "largest_move_of_a_host_atom_Å": 0.07, "the_cell's_moment_μB": 2, "moment_on_the_guest_μB": 1.61, "highest_filled_orbital": {"eV": 0.17, "percent_on_the_guest": 53}, "lowest_empty_orbital": {"eV": 2.36, "percent_on_the_guest": 28}}, "-1": {"nearest_atoms_Å": {"As": [2.56, 2.56, 2.57, 2.57]}, "guest_off_its_site_Å": 0.09, "largest_move_of_a_host_atom_Å": 0.09, "the_cell's_moment_μB": 3, "moment_on_the_guest_μB": 2.03, "highest_filled_orbital": {"eV": 1.7, "percent_on_the_guest": 36}, "lowest_empty_orbital": {"eV": 2.56, "percent_on_the_guest": 16}}}}}, "structure": {"host": {"relaxed_in": "r²SCAN", "relaxed_by": "our DFT code", "cell": {"a": 5.781}, "sites": [["In", "1a", 0, 0, 0], ["Al", "3c", 0, 0.5, 0.5], ["As", "4e", 0.2605, 0.2605, 0.2605]], "starting_structure": "an ordered model of a disordered alloy, made by putting other elements into a structure from the Materials Project or the Crystallography Open Database and relaxing it with the learned potential PET-OMat"}, "defect_in_r²SCAN": {"supercell_vectors_Å": [[-5.781, -5.781, 5.781], [-5.781, 5.781, 5.781], [-5.781, 0.0, -11.561]], "the_16_nearest_atoms_from_the_guest_by_charge_Å": {"+2": [["As", -1.45, 1.44, -1.46], ["As", 1.44, -1.46, -1.45], ["As", -1.45, -1.46, 1.45], ["As", 1.46, 1.45, 1.45], ["Al", -0.04, 2.9, 2.92], ["Al", 0.07, -2.91, 2.9], ["Al", -2.9, -2.91, -0.06], ["Al", -2.92, 2.9, 0.04], ["Al", 2.91, -2.91, 0.06], ["Al", 0.05, 2.9, -2.92], ["Al", -0.06, -2.91, -2.91], ["Al", -2.91, 0.05, 2.92], ["Al", 2.93, 2.9, -0.05], ["Al", 2.92, -0.06, 2.91], ["Al", -2.92, -0.06, -2.91], ["Al", 2.91, 0.05, -2.92]], "+1": [["As", 1.48, 1.49, 1.44], ["As", -1.47, 1.49, -1.45], ["As", -1.46, -1.5, 1.44], ["As", 1.46, -1.5, -1.45], ["Al", -2.88, 0.03, 2.89], ["Al", 2.9, -0.03, 2.88], ["Al", -2.89, -0.03, -2.89], ["Al", 0.04, -2.9, 2.88], ["Al", -0.02, 2.9, 2.89], ["Al", 2.89, 0.02, -2.9], ["Al", -0.03, -2.9, -2.9], ["Al", 0.02, 2.89, -2.91], ["Al", -2.9, -2.91, -0.04], ["Al", 2.91, -2.91, 0.02], ["Al", -2.91, 2.91, 0.03], ["Al", 2.93, 2.91, -0.04]], "0": [["As", 1.49, 1.49, 1.48], ["As", -1.49, 1.48, -1.49], ["As", 1.49, -1.49, -1.49], ["As", -1.49, -1.49, 1.49], ["Al", 0.0, 2.89, 2.89], ["Al", 0.01, -2.89, 2.89], ["Al", -0.01, -2.89, -2.89], ["Al", -2.89, -2.89, -0.01], ["Al", 0.01, 2.89, -2.89], ["Al", 2.89, -2.89, 0.0], ["Al", 2.9, 0.0, 2.89], ["Al", -2.89, 0.0, 2.89], ["Al", -2.89, 0.0, -2.89], ["Al", -2.89, 2.89, 0.0], ["Al", 2.9, 2.89, -0.01], ["Al", 2.89, 0.0, -2.9]]}}}, "notes": {"on all the methods": ["Charges from +2 to −2 were calculated, in a supercell of 48 atoms whose images lie 10.0 Å apart. There, at one mean-value k-point, away from Γ, VASP relaxed 35 defect structures with PBEsol, and then, with r²SCAN, the best at each charge that the defect held. A relaxation stops, often at its first step in the second functional, once it is predicted to gain under 4 meV more in the first or 8 meV in the second (16 after its first step), and that gain is counted. One that runs out of steps may have up to 50 meV left. The size correction (after Kumagai and Oba) uses a static permittivity of 11.2. Of the structures in PBEsol, 16 began from random distortions, at charges of +2, +1, 0 and −1. Where PBEsol left other forms near the best there, the lowest few were relaxed in r²SCAN too. That stage found no clearly lower state that is counted.", "Only the nearest neighbours are listed, so longer bonds may be left out.", "Every value leaves out spin–orbit coupling, which in r²SCAN narrows the host's gap by 0.10 eV (5%).", "The host was relaxed with its symmetry kept. On a coarser k-mesh that both codes took, VASP's gap with the supercell's PAW files differs from our DFT code's in HSE06 by +0.001 eV (+0.0%), and in DD-RSH-CAM by +0.015 eV (+0.7%).", "DD-RSH-CAM's share of exact exchange comes from the electronic permittivity in r²SCAN, and wasn't made self-consistent. Fitted to the screening in the random-phase approximation on r²SCAN's bands, its inverse range is 1.19 Å⁻¹.", "The search can still miss a lower structure. In 91 settled defects of a random sample, twelve further random starting structures at each charge that they held lowered the least energy at some Fermi level by over 0.1 eV in 11, in r²SCAN's first supercell. The median of those falls was 0.4 eV (17% of the gap), and the largest 1.9 eV. Counting unstable charges too, 27 of 424 states fell by over 0.1 eV. This record's values include no such further random structures.", "To scale any error here, 0.1 eV is 4.6% of this crystal's gap in HSE06. The tests and other runs of ours that the methods' notes cite mostly used earlier builds of the programs."], "on r²SCAN": ["Aligned by the mean electrostatic potential, HSE06's valence-band top lies 0.21 eV below r²SCAN's, and its conduction-band bottom 0.07 eV above r²SCAN's, whose gap is 1.87 eV with the supercell's settings. Unless it is said below, a deep level stays put while those edges move, so its depth changes by that edge's shift.", "With r²SCAN, VASP also relaxed the states that are stable or nearly so in a larger supercell, of 96 atoms whose images lie 14.2 Å apart, and corrected them likewise. That changed their energies by −0.06 eV at +2, −0.04 eV at +1, −0.04 eV at 0 and −0.06 eV at −1. The results include those changes, while the structures and the relaxation that follows a capture are the first cell's. Any other charge takes the change of the nearest one that was repeated. Counting from the valence-band top, the first cell alone gave (+2/+1) at 0.23 eV; (+1/0) at 0.71 eV.", "No negative state was found to be stable in the gap (though −1 misses by under 0.01 eV).", "At a charge of +2, it has 4 As at 2.51 Å, where In had 4 As at 2.61 Å. At a charge of +1, with one unpaired electron and 85% of the atoms' spin on one Nb, it has 4 As at 2.54 Å, where In had 4 As at 2.61 Å. At a charge of 0, with two unpaired electrons and 87% of the atoms' spin on one Nb, it has 4 As at 2.57 Å, where In had 4 As at 2.61 Å.", "These energies put the crystal 11 meV per atom above its competing phases of other formulas, which is within the functional's error, so it is taken as level with them, which narrows the chemical potentials' range or fixes them.", "At a charge of +1 the defect can capture an electron from the conduction-band bottom, which frees 1.45 eV. The atoms then move, by 1.2 amu^½ Å in mass-weighted distance, and give 0.12 eV to phonons, so the emission peaks at 1.32 eV. Of that relaxation, 0.04 eV is the correction for the cell's size, mostly for the ions' polarisation beyond it. The motion and its forces are only those within the cell. By the forces that set off that motion, the phonons' mean energy is 37 meV, and so the Huang–Rhys factor is 3.3. That makes the band 0.16 eV wide at half its height in the cold, and 0.20 eV at 300 K. The two states' parabolas cross 3.5 eV up, which is the classical barrier to capture without light. Any error in HSE06's gap passes into these energies. Stiff modes rule the phonons' mean energy, so the Huang–Rhys factor is a lower bound. This isn't the light of a transition within Nb's own d or f shells, which wasn't calculated. In our tests of an earlier version of this method in GaN, emission peaks were 0.15 to 0.9 eV too low, or 4 to 26% of its gap.", "Where Nb has a partly filled d or f shell, its levels are less sure, since r²SCAN misplaces such a shell. That near the valence-band top, and at so high a charge, (+2/+1) may not lie in the gap at all, given the error of the correction for the cell's size.", "The chemical potentials rest on energies at 0 K in r²SCAN, by our DFT code, of the elements, the host and any competing phases, each relaxed within its symmetry and searched for lower magnetic states in small cells. Those phases were picked from lists of known and predicted crystals by earlier calculations and learned potentials' estimates, so one may have been missed. Unmeasured cells that seem to be only the host with a little of the guest weren't counted.", "The formation energy depends only on the difference between the two chemical potentials, and other pairs may give the same."], "on HSE06": ["Our DFT code then relaxed the perfect cell and five of the defect's structures in HSE06, on the same lattice. The perfect cell's atoms moved by up to 0.01 Å, which gained 0.00 eV, and the defect's structures were given the same moves beforehand. The valence-band top and the gap of 2.15 eV are HSE06's by our DFT code for the crystal's own cell, whose atoms were relaxed likewise, but on a k-mesh and with its symmetry kept. That hardly changed the gap.", "At each structure's end our DFT code searched for a lower electronic state, with the net spin free. The atoms were held in that search, so it can miss a state that is lower only once they have moved. For the states that count it found none more than 0.03 eV lower.", "With r²SCAN, VASP also relaxed the states that are stable or nearly so in a larger supercell, of 96 atoms whose images lie 14.2 Å apart, and corrected them likewise. That changed their energies by −0.06 eV at +2, −0.04 eV at +1, −0.04 eV at 0 and −0.06 eV at −1. HSE06 wasn't run in that cell, and its energies at those charges are given the same changes. Any other charge takes the change of the nearest one that was repeated.", "As the Fermi level rises through the gap, the defect's charge goes from +2 to +1, then 0, then −1. (+2/+1) lies 0.09 eV above the valence-band top and 2.06 eV below the conduction-band bottom. (+1/0) lies 0.61 eV above the valence-band top and 1.54 eV below the conduction-band bottom. (0/−1) lies 2.09 eV above the valence-band top and 0.06 eV below the conduction-band bottom.", "Counting from the valence-band top, the study from r²SCAN's energies, in the same gap, has (+2/+1) at 0.26 eV; (+1/0) at 0.71 eV.", "At a charge of +2, it has 4 As at 2.48 Å, where In had 4 As at 2.60 Å. At a charge of +1, with one unpaired electron and 84% of the atoms' spin on one Nb, it has 4 As at 2.52 Å, where In had 4 As at 2.60 Å. At a charge of 0, with two unpaired electrons and 80% of the atoms' spin on one Nb, it has 4 As at 2.55 Å, where In had 4 As at 2.60 Å. At a charge of −1, with three unpaired electrons and 68% of the atoms' spin on one Nb, it has 4 As at 2.57 Å, where In had 4 As at 2.60 Å.", "The defect's own relaxation in HSE06 gained 0.01 eV at +2, 0.01 eV at +1, 0.01 eV at 0, 0.01 eV at −1 and 0.01 eV at −2.", "At a charge of +1 the defect can capture an electron from the conduction-band bottom, which frees 1.54 eV. The atoms then move, by 1.4 amu^½ Å in mass-weighted distance, and give 0.15 eV to phonons, so the emission peaks at 1.39 eV. Of that relaxation, 0.04 eV is the correction for the cell's size, mostly for the ions' polarisation beyond it. The motion and its forces are only those within the cell. By the forces that set off that motion, the phonons' mean energy is 34 meV, and so the Huang–Rhys factor is 4.3. That makes the band 0.17 eV wide at half its height in the cold, and 0.22 eV at 300 K. The two states' parabolas cross 3.3 eV up, which is the classical barrier to capture without light. Any error in HSE06's gap passes into these energies. Stiff modes rule the phonons' mean energy, so the Huang–Rhys factor is a lower bound. This isn't the light of a transition within Nb's own d or f shells, which wasn't calculated. This hybrid's light, as it's calculated here, wasn't checked against measurement.", "Where Nb has a partly filled d or f shell, its levels are less sure, since its starting structures and spins come from semilocal functionals, and a hybrid too can misplace such a shell. That near the valence-band top, and at so high a charge, (+2/+1) may not lie in the gap at all, given the error of the correction for the cell's size.", "The level (0/−1) lies so near the conduction-band bottom that the charge −1 may not be stable."], "on DD-RSH-CAM": ["Our DFT code then relaxed the perfect cell and five of the defect's structures in DD-RSH-CAM, on the same lattice. The perfect cell's atoms hardly moved. The valence-band top and the gap of 2.26 eV are DD-RSH-CAM's by our DFT code for the crystal's own cell, whose atoms were relaxed likewise, but on a k-mesh and with its symmetry kept. That hardly changed the gap. DD-RSH-CAM's share of exact exchange falls from 100% at short range to 11% at long range, which is the inverse of the crystal's electronic permittivity, and is half way between at 0.4 Å.", "At each structure's end our DFT code searched for a lower electronic state, with the net spin free. The atoms were held in that search, so it can miss a state that is lower only once they have moved. For the states that count it found none more than 0.03 eV lower.", "With r²SCAN, VASP also relaxed the states that are stable or nearly so in a larger supercell, of 96 atoms whose images lie 14.2 Å apart, and corrected them likewise. That changed their energies by −0.06 eV at +2, −0.04 eV at +1, −0.04 eV at 0 and −0.06 eV at −1. DD-RSH-CAM wasn't run in that cell, and its energies at those charges are given the same changes. Any other charge takes the change of the nearest one that was repeated.", "Counting from the valence-band top, the study from r²SCAN's energies, in HSE06's gap of 2.2 eV, has (+2/+1) at 0.26 eV; (+1/0) at 0.71 eV. That puts (+2/+1) 1.90 eV and (+1/0) 1.45 eV below HSE06's conduction-band bottom.", "At a charge of +2, it has 4 As at 2.49 Å, where In had 4 As at 2.61 Å. At a charge of +1, with one unpaired electron and 85% of the atoms' spin on one Nb, it has 4 As at 2.51 Å, where In had 4 As at 2.61 Å. At a charge of 0, with two unpaired electrons and 81% of the atoms' spin on one Nb, it has 4 As at 2.55 Å, where In had 4 As at 2.61 Å. At a charge of −1, with three unpaired electrons and 68% of the atoms' spin on one Nb, it has 4 As at 2.57 Å, where In had 4 As at 2.61 Å.", "The defect's own relaxation in DD-RSH-CAM gained 0.02 eV at +2, 0.01 eV at +1, 0.01 eV at 0, 0.01 eV at −1 and 0.01 eV at −2.", "Of that relaxation, 0.04 eV is the correction for the cell's size, mostly for the ions' polarisation beyond it. The motion and its forces are only those within the cell. By the forces that set off that motion, the phonons' mean energy is 33 meV, and so the Huang–Rhys factor is 4.7. That makes the band 0.17 eV wide at half its height in the cold, and 0.23 eV at 300 K. The two states' parabolas cross 3.6 eV up, which is the classical barrier to capture without light. Any error in DD-RSH-CAM's gap passes into these energies. Stiff modes rule the phonons' mean energy, so the Huang–Rhys factor is a lower bound. This isn't the light of a transition within Nb's own d or f shells, which wasn't calculated. This hybrid's light, as it's calculated here, wasn't checked against measurement.", "Where Nb has a partly filled d or f shell, its levels are less sure, since its starting structures and spins come from semilocal functionals, and a hybrid too can misplace such a shell. That near the valence-band top, and at so high a charge, (+2/+1) may not lie in the gap at all, given the error of the correction for the cell's size.", "The level (0/−1) lies so near the conduction-band bottom that the charge −1 may not be stable."]}, "run_times": ["HSE06 single point, with a search for lower states, in our DFT code, 2 runs (48 atoms): 124 to 132 s each on 8 vCPUs (AMD EPYC).", "HSE06 relaxation, with a search for lower states, in our DFT code, 6 runs (48 atoms): 80 to 520 s each on 8 vCPUs (AMD EPYC, Intel Xeon).", "HSE06 band edges of the host in our DFT code, 2 runs (8 atoms): 7 to 12 s each on 16 vCPUs (AMD EPYC).", "HSE06 relaxation of the host's own cell in our DFT code (8 atoms): 13 s on 8 vCPUs (AMD EPYC).", "DD-RSH-CAM single point, with a search for lower states, in our DFT code, 2 runs (48 atoms): 121 to 427 s each on 8 vCPUs (AMD EPYC, Intel Xeon).", "DD-RSH-CAM relaxation, with a search for lower states, in our DFT code, 6 runs (48 atoms): 56 to 624 s each on 8 vCPUs (AMD EPYC, Intel Xeon).", "DD-RSH-CAM band edges of the host in our DFT code, 2 runs (8 atoms): 8 to 15 s each on 16 vCPUs (AMD EPYC).", "DD-RSH-CAM relaxation of the host's own cell in our DFT code (8 atoms): 19 s on 8 vCPUs (AMD EPYC).", "HSE06 single point of a reference in our DFT code, 2 runs (1 atoms): 15 to 20 s each on 8 vCPUs (AMD EPYC).", "r²SCAN single point, with a search for lower states, in our DFT code, 4 runs (48 atoms): 37 to 81 s each on 8 vCPUs (AMD EPYC, Intel Xeon).", "r²SCAN single point of a reference in our DFT code, 2 runs (1 atoms): 3 to 4 s each on 8 vCPUs (AMD EPYC).", "G₀W₀ of the host in our DFT code (8 atoms): 47 s on 16 vCPUs (Intel Xeon).", "G₀W₀ of a doped supercell in our DFT code (48 atoms): 61 s on 16 vCPUs (AMD EPYC)."]}